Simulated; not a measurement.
{"material": "PdSn₃ on SiGe(110)", "family": "metallic compounds on silicon and germanium", "design": {"semiconductor": "SiGe", "face": "(110)", "contact": "PdSn3"}, "name": "PdSn₃ on SiGe(110)", "semiconductor": "SiGe", "semiconductor_face": "(110)", "contact": "PdSn3", "contact_structure": "relaxed from COD 1536193", "contact_space_group": "Cmce", "spin": "none, so any magnetic order is left out", "terminating_element": null, "segregated_element": null, "method": "Periodic cells of alternating semiconductor and contact, each with two interfaces and its own orientation of the contact, which takes the strain. The learned potential PET-MAD chose each cell's endings and arrangement. Our DFT code then relaxed all but the semiconductor's middle in r²SCAN (PAW, 480 eV). A barrier joins r²SCAN's Fermi level to the bulk's HSE06 band edges through the electrostatic potential in that middle, with spin–orbit coupling in the valence edge. It and the interface energy are means of the cell's two interfaces. The interface energy is against the bulk semiconductor and the strained contact, whose strain energy is the learned potential's, at the chemical potentials given, which are in the middle of any range that is left free, and against the pure element for any added atoms. That with no reservoir has each cell at the potentials that favour it least, of those that the two crystals allow. A relaxation has settled once its forces are under 0.12 eV/Å and the next step promises under 0.03 eV, or once they are under 0.35 eV/Å and two steps have gained under 0.03 eV.", "check_against_measurements": {"summary": "This method failed its comparison with measurements on such contacts. Against published barriers of 12 compound contacts on Si and Ge, half of them sputtered nitrides and most with one reading, it was 0.30 eV off (root mean square). The difference between two contacts was 0.36 eV off, which is worse than the 0.26 eV of predicting none, and had the right sign in only 7 of 18 pairs that differ by 0.2 eV or more. Three of the nitrides, including the worst miss, had an amorphous layer at the interface, which the calculation lacks, but it fails without them too. SiGe and interface energies are unchecked. So these values are this method's, and aren't known to be a real contact's.", "properties": {}}, "notes": ["with one cell, the barrier is that of the arrangement found, and another search could give a different one", "every interface is clean and at 0 K; the search lets the outer 3 to 4 Å of each crystal mix, which for a reactive metal can take up most or all of the contact, as that may be only 11 Å thick", "the search is short and can miss the lowest arrangement, and the barriers have no image lowering or band bending", "the k-mesh is shifted to leave out the zone's centre, so states at a band's very edge aren't sampled; a negative barrier means that the Fermi level lies in the band, and its size is rough", "VASP supplied the band edges' small steps from the k-mesh to the true extrema, and the spin–orbit shift", "SiGe is an ordered crystal, which stands for the alloy with equal parts"], "electron_barrier_eV": 0.79, "hole_barrier_eV": 0.24, "hse06_band_gap_eV": 1.03, "interface_energy_J_per_m2": 0.63, "interface_energy_with_no_reservoir_J_per_m2": 0.88, "values_are": "means over the cells", "cells_without_a_result": 0, "barrier_standard_error_eV": 0.14, "barrier_standard_error_is": "from the 0.14 eV by which such a contact's cells usually scatter", "chemical_potentials_against_the_elements_eV": {"Si": 0.01, "Ge": 0.01, "Pd": -0.61, "Sn": -0.2}, "cells": [{"contact_face": "(110)", "contact_strains_percent": [3.9, 3.7], "area_angstrom2": 65.2, "formula": "Ge39Pd14Si39Sn32", "electron_barrier_eV": 0.79, "hole_barrier_eV": 0.24, "interface_energy_J_per_m2": 0.63, "rough_electron_barriers_at_the_semiconductors_upper_and_lower_faces_from_the_field_in_its_middle_eV": [0.87, 0.71], "k_mesh": [4, 4, 1], "largest_force_eV_per_angstrom": 0.082, "relaxation_settled": true, "thickest_mixed_layer_angstrom": 0.0, "contact_atoms": 46, "contact_atoms_over_3.6_angstrom_from_the_semiconductors": 30, "structure_from_the_learned_potential": {"lattice_angstrom": [[3.921, 5.545, 0.0], [-7.841, 5.545, 0.0], [0.545, -1.305, 42.326]], "species": ["Pd", "Sn", "Sn", "Sn", "Pd", "Sn", "Sn", "Sn", "Pd", "Pd", "Pd", "Si", "Ge", "Si", "Si", "Ge", "Ge", "Ge", "Ge", "Si", "Si", "Ge", "Si", "Si", "Si", "Si", "Ge", "Ge", "Ge", "Si", "Si", "Si", "Ge", "Ge", "Ge", "Si", "Si", "Si", "Ge", "Ge", "Ge", "Si", "Si", "Si", "Ge", "Ge", "Ge", "Si", "Si", "Si", "Ge", "Ge", "Ge", "Si", "Si", "Si", "Ge", "Ge", "Ge", "Si", "Si", "Si", "Ge", "Ge", "Ge", "Si", "Si", "Si", "Ge", "Ge", "Ge", "Ge", "Ge", "Si", "Si", "Ge", "Si", "Si", "Ge", "Si", "Ge", "Ge", "Si", "Si", "Si", "Ge", "Ge", "Ge", "Si", "Pd", "Sn", "Sn", "Pd", "Sn", "Sn", "Sn", "Sn", "Pd", "Sn", "Sn", "Pd", "Sn", "Sn", "Sn", "Sn", "Pd", "Sn", "Sn", "Pd", "Sn", "Sn", "Sn", "Sn", "Pd", "Sn", "Sn", "Pd", "Sn", "Sn", "Sn", "Sn", "Pd", "Sn", "Sn"], "cartesian_positions_angstrom": [[0.16, 1.129, -16.396], [-4.012, 2.902, -16.193], [-2.908, 9.76, -15.341], [1.603, 3.204, -15.136], [-1.996, 7.175, -14.506], [-4.048, 5.538, -13.95], [-0.055, 5.427, -14.018], [-1.287, 1.287, -14.007], [-6.57, 6.464, -13.597], [-3.532, 2.619, -13.551], [-4.251, 8.284, -13.297], [-1.94, 8.146, -12.152], [-3.424, 10.222, -12.032], [-6.071, 8.071, -11.869], [-1.971, 2.847, -11.688], [0.022, 4.148, -11.683], [-4.003, 4.184, -11.619], [-1.963, 6.963, -9.976], [1.988, 6.903, -9.815], [-3.888, 11.069, -9.826], [-0.003, 5.571, -9.791], [-5.896, 6.967, -9.747], [-3.933, 5.605, -9.734], [-1.948, 8.298, -7.937], [-1.945, 2.755, -7.851], [-5.891, 8.352, -7.818], [-3.904, 9.686, -7.866], [-0.014, 4.185, -7.825], [-3.905, 4.146, -7.832], [-3.919, 5.545, -5.88], [-7.83, 5.536, -5.896], [-0.007, 5.561, -5.87], [-1.964, 6.948, -5.918], [-5.879, 6.935, -5.88], [1.972, 6.926, -5.881], [-1.96, 8.317, -3.921], [-5.881, 8.317, -3.921], [-1.96, 2.772, -3.921], [-3.921, 4.158, -3.921], [-3.921, 9.703, -3.921], [0.0, 4.158, -3.921], [-3.921, 5.545, -1.96], [0.0, 0.0, -1.96], [0.0, 5.545, -1.96], [-1.96, 6.931, -1.96], [-5.881, 6.931, -1.96], [1.96, 6.931, -1.96], [-1.96, 8.317, 0.0], [-5.881, 8.317, 0.0], [-1.96, 2.772, 0.0], [-3.921, 4.158, 0.0], [-3.921, 9.703, 0.0], [0.0, 4.158, 0.0], [-3.921, 5.545, 1.96], [-7.841, 5.545, 1.96], [0.0, 5.545, 1.96], [-1.96, 6.931, 1.96], [-5.881, 6.931, 1.96], [1.96, 6.931, 1.96], [-1.96, 8.317, 3.921], [1.96, 2.772, 3.921], [-1.96, 2.772, 3.921], [-3.921, 4.158, 3.921], [-3.921, 9.703, 3.921], [0.0, 4.158, 3.921], [-3.923, 5.549, 5.88], [-7.848, 5.548, 5.874], [-0.003, 5.524, 5.917], [-1.954, 6.924, 5.878], [-5.887, 6.934, 5.878], [1.952, 6.934, 5.904], [-3.92, 9.696, 7.823], [-3.92, 4.163, 7.841], [1.954, 2.775, 7.838], [-1.955, 8.313, 7.833], [-0.018, 4.16, 7.921], [-1.982, 2.759, 7.896], [3.899, 5.579, 9.751], [-5.862, 6.9, 9.77], [-3.892, 5.525, 9.818], [-1.971, 6.945, 9.81], [1.934, 6.923, 9.878], [-0.025, 5.522, 9.94], [-5.871, 8.359, 11.655], [-2.026, 8.453, 11.678], [-3.839, 4.056, 11.743], [-4.008, 9.875, 11.774], [-0.064, 4.056, 11.895], [-1.922, 2.506, 12.03], [-0.769, 0.618, 13.452], [-5.952, 6.913, 13.835], [-1.878, 7.268, 13.98], [0.862, 7.738, 14.258], [-3.631, 4.952, 14.284], [0.803, 5.02, 14.355], [-3.608, 9.611, 14.818], [-0.715, 2.303, 15.654], [-5.717, 8.42, 16.111], [-5.474, 5.626, 16.716], [-0.376, 7.318, 16.701], [0.031, 4.58, 17.059], [-3.238, 8.084, 17.64], [2.721, 5.408, 17.474], [0.998, 2.37, 18.63], [-2.151, 3.364, 18.442], [-6.702, 4.939, 19.147], [-3.946, 5.682, 19.573], [0.1, 5.854, 19.52], [-1.13, 1.134, 20.007], [-1.614, 8.245, 20.472], [-4.894, 9.282, 20.5], [-6.522, 6.238, 21.61], [-0.641, 3.454, 21.521], [-3.706, 7.087, 22.025], [-3.459, 4.211, 22.365], [1.619, 6.068, 22.465], [1.786, 3.112, 22.943], [-1.271, 6.773, 23.41], [-3.194, 9.501, 23.513], [-4.764, 6.44, 24.539], [-0.308, 2.041, 24.554], [-4.682, 3.659, 24.757], [-2.007, 4.488, 25.502], [2.056, 4.593, 25.241]]}, "structure_relaxed_in_r2scan": {"lattice_angstrom": [[3.921, 5.545, 0.0], [-7.841, 5.545, 0.0], [0.59, -1.279, 42.359]], "species": ["Pd", "Sn", "Sn", "Sn", "Pd", "Sn", "Sn", "Sn", "Pd", "Pd", "Pd", "Si", "Ge", "Si", "Si", "Ge", "Ge", "Ge", "Ge", "Si", "Si", "Ge", "Si", "Si", "Si", "Si", "Ge", "Ge", "Ge", "Si", "Si", "Si", "Ge", "Ge", "Ge", "Si", "Si", "Si", "Ge", "Ge", "Ge", "Si", "Si", "Si", "Ge", "Ge", "Ge", "Si", "Si", "Si", "Ge", "Ge", "Ge", "Si", "Si", "Si", "Ge", "Ge", "Ge", "Si", "Si", "Si", "Ge", "Ge", "Ge", "Si", "Si", "Si", "Ge", "Ge", "Ge", "Ge", "Ge", "Si", "Si", "Ge", "Si", "Si", "Ge", "Si", "Ge", "Ge", "Si", "Si", "Si", "Ge", "Ge", "Ge", "Si", "Pd", "Sn", "Sn", "Pd", "Sn", "Sn", "Sn", "Sn", "Pd", "Sn", "Sn", "Pd", "Sn", "Sn", "Sn", "Sn", "Pd", "Sn", "Sn", "Pd", "Sn", "Sn", "Sn", "Sn", "Pd", "Sn", "Sn", "Pd", "Sn", "Sn", "Sn", "Sn", "Pd", "Sn", "Sn"], "cartesian_positions_angstrom": [[0.18, 1.134, -16.438], [-4.035, 2.961, -16.163], [-2.914, 9.755, -15.338], [1.669, 3.207, -15.136], [-1.983, 7.149, -14.473], [-4.061, 5.53, -13.939], [-0.038, 5.412, -13.998], [-1.244, 1.432, -14.078], [-6.582, 6.439, -13.6], [-3.529, 2.579, -13.488], [-4.24, 8.278, -13.23], [-1.966, 8.077, -12.139], [-3.401, 10.224, -12.014], [-6.115, 8.047, -11.872], [-2.007, 2.864, -11.624], [0.004, 4.135, -11.668], [-4.041, 4.197, -11.61], [-1.954, 6.944, -9.951], [1.982, 6.891, -9.802], [-3.879, 11.074, -9.802], [-0.004, 5.551, -9.771], [-5.892, 6.985, -9.738], [-3.947, 5.611, -9.703], [-1.957, 8.297, -7.92], [-1.946, 2.756, -7.846], [-5.888, 8.36, -7.805], [-3.902, 9.691, -7.85], [-0.013, 4.181, -7.813], [-3.912, 4.136, -7.824], [-3.918, 5.541, -5.877], [-7.831, 5.54, -5.888], [-0.005, 5.556, -5.864], [-1.961, 6.943, -5.913], [-5.876, 6.936, -5.878], [1.967, 6.927, -5.878], [-1.96, 8.317, -3.921], [-5.881, 8.317, -3.921], [-1.96, 2.772, -3.921], [-3.921, 4.158, -3.921], [-3.921, 9.703, -3.921], [0.0, 4.158, -3.921], [-3.921, 5.545, -1.96], [0.0, 0.0, -1.96], [0.0, 5.545, -1.96], [-1.96, 6.931, -1.96], [-5.881, 6.931, -1.96], [1.96, 6.931, -1.96], [-1.96, 8.317, 0.0], [-5.881, 8.317, 0.0], [-1.96, 2.772, 0.0], [-3.921, 4.158, 0.0], [-3.921, 9.703, 0.0], [0.0, 4.158, 0.0], [-3.921, 5.545, 1.96], [-7.841, 5.545, 1.96], [0.0, 5.545, 1.96], [-1.96, 6.931, 1.96], [-5.881, 6.931, 1.96], [1.96, 6.931, 1.96], [-1.96, 8.317, 3.921], [1.96, 2.772, 3.921], [-1.96, 2.772, 3.921], [-3.921, 4.158, 3.921], [-3.921, 9.703, 3.921], [0.0, 4.158, 3.921], [-3.922, 5.551, 5.873], [-7.845, 5.545, 5.873], [-0.002, 5.526, 5.911], [-1.953, 6.925, 5.874], [-5.887, 6.935, 5.874], [1.955, 6.932, 5.898], [-3.914, 9.69, 7.819], [-3.916, 4.163, 7.826], [1.959, 2.774, 7.831], [-1.95, 8.314, 7.824], [-0.017, 4.152, 7.91], [-1.98, 2.758, 7.877], [3.9, 5.576, 9.732], [-5.868, 6.898, 9.755], [-3.891, 5.542, 9.785], [-1.96, 6.943, 9.79], [1.932, 6.916, 9.844], [-0.021, 5.517, 9.917], [-5.868, 8.343, 11.654], [-2.013, 8.461, 11.649], [-3.817, 4.056, 11.683], [-4.0, 9.857, 11.757], [-0.061, 4.043, 11.888], [-1.928, 2.491, 11.991], [-0.771, 0.606, 13.444], [-5.955, 6.91, 13.844], [-1.854, 7.264, 13.95], [0.867, 7.73, 14.238], [-3.606, 4.952, 14.231], [0.748, 5.021, 14.334], [-3.577, 9.616, 14.784], [-0.719, 2.339, 15.617], [-5.696, 8.454, 16.097], [-5.407, 5.629, 16.678], [-0.391, 7.299, 16.69], [0.046, 4.578, 17.068], [-3.273, 8.03, 17.669], [2.751, 5.469, 17.416], [1.046, 2.359, 18.594], [-2.156, 3.322, 18.375], [-6.71, 4.982, 19.128], [-3.957, 5.591, 19.618], [0.093, 5.875, 19.522], [-1.105, 1.129, 19.978], [-1.657, 8.282, 20.476], [-4.897, 9.262, 20.446], [-6.582, 6.237, 21.632], [-0.657, 3.39, 21.597], [-3.722, 7.1, 22.057], [-3.48, 4.212, 22.401], [1.6, 6.079, 22.43], [1.818, 3.155, 22.893], [-1.269, 6.761, 23.416], [-3.235, 9.535, 23.503], [-4.638, 6.405, 24.599], [-0.217, 2.119, 24.609], [-4.759, 3.63, 24.733], [-2.033, 4.478, 25.568], [2.051, 4.705, 25.219]]}}], "notes_on_the_results": {"notes": ["the search could add or remove atoms at the chemical potentials given, as if from a reservoir, and the interface energy includes what that gained; had the two crystals been their only source, with pure elements left over, the same cells would give 0.88 J/m², or less if those elements reacted in turn"]}, "run_times": ["structure search with the learned potential PET-MAD (124 atoms): 534 s on 16 vCPUs (AMD EPYC).", "r²SCAN relaxation in our DFT code (124 atoms): 168 s on 16 vCPUs (AMD EPYC).", "r²SCAN single point in our DFT code (124 atoms): 978 s on 16 vCPUs (Intel Xeon)."]}